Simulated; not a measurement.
{"formula": "CaCrAs2", "space_group": "R-3m", "property": "electric field gradients and quadrupole couplings", "method": {"name": "r²SCAN", "program": "dft", "known_error": "In our tests on 74 crystals, none a known magnet or with a U, 83 quadrupole couplings lay typically 10% from the measured ones, but small ones can be far off, and in four salts with nearly degenerate d orbitals Fe's Mössbauer splittings were mostly 1.6 to 3 times too large."}, "notes": ["The gradients are those of the magnetic state, whose order, uneven filling of the orbitals or slight distortion can give a site a gradient or an asymmetry that the structure's symmetry forbids.", "The remaining notes are on the crystal's structure and ground state.", "r²SCAN puts the magnetic metals Cr, Fe and Co too low in energy beside many of their compounds, so one that has been made can seem unstable, most of all where that element is among its competing phases.", "r²SCAN can give a metal moments that are too large, or that the real one lacks, and can choose the wrong order."], "caution": "Some of these results are doubtful; see the notes after them.", "values": {"sites": null}, "structure": {"cell": {"a": 3.867, "c": 19.146}, "sites": [["Ca", "3a", 0, 0, 0], ["Cr", "3b", 0, 0, 0.5], ["As", "6c", 0, 0, 0.2328]], "relaxed_in": "r²SCAN", "starting_structure": "a calculated one from the Alexandria database"}, "ground_state": {"method": "r²SCAN", "program": "dft", "energy_above_hull_meV_per_atom": 77, "magnetic_order": "antiferromagnetic", "kind_of_order_is_decided_in_this_method": false}, "notes_on_the_results": {"notes": ["The gradients are for atoms at rest. Vzz is the tensor's principal value of largest size, in 10²¹ V/m², and η its asymmetry. C_Q is the size of eQVzz/h, for ⁷⁵As, which has spin 3/2 and Q = +311 mb (Stone, IAEA, INDC(NDS)-0833, 2021). None is given as a value, since a gradient at As didn't settle.", "The gradient at As didn't settle, since its Vzz of about +0.05 changes by 0.08 on a coarser mesh of k-points.", "Vzz at other sites: Ca +0.24, Cr +0.08.", "At another element's site that isn't called unsure, a coarser mesh of k-points may change the gradient by up to a quarter, or by 0.04 × 10²¹ V/m² where it is small.", "The remaining notes are on the crystal's structure and ground state.", "The magnetic order is undecided, since the lowest states are too close to rank with confidence."]}, "run_times": {"this_property": ["r²SCAN single point with electric field gradients, 2 runs (8 atoms, spin-polarised): 12 s (1,352 k-points) and 22 s (2,646 k-points) on 16 vCPUs (AMD EPYC)."]}}